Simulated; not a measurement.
{"formula": "CuGaCl4", "space_group": "P-42c", "property": "dielectric response", "method": {"name": "r²SCAN perturbation theory, at 0 K", "program": "dft", "known_error": "In our tests against measurements, in r²SCAN, electronic permittivities under 5, in transition metals' compounds, were typically 10% off (4 crystals), and static ones under 20 were 4% off (85, mostly measured at room temperature)."}, "notes": ["Our six compounds of Cu had electronic permittivities 15 to 38% too high.", "The indices and the reflectance, at normal incidence, hold well below the gap and above the vibrations, and the polarisability is by Clausius and Mossotti's relation. A single permittivity is a mean over directions, and the single index and the reflectance follow from the mean electronic permittivity. The principal indices are listed lowest first, and the birefringence is their spread.", "Tensors have x along a and y in the plane of a and b, and a Born tensor is that of the atom at its site's listed position, with a row for each direction of the field.", "The listed frequencies are harmonic, at Γ and transverse, with each degenerate set given once. Stability away from Γ wasn't calculated.", "The static permittivity is for a cell that keeps its shape, so it leaves out any part from a piezoelectric strain.", "The remaining notes are on the crystal's structure and ground state.", "r²SCAN puts Cu's and Ag's filled d levels too high, so such a compound's gap is typically 1 to 2 eV too narrow, and can close."], "structure": {"cell": {"a": 5.43, "c": 10.141}, "sites": [["Cu", "2e", 0, 0, 0], ["Ga", "2b", 0.5, 0, 0.25], ["Cl", "8n", 0.2358, 0.2665, 0.6261]], "relaxed_in": "r²SCAN", "starting_structure": "a measured one from the Crystallography Open Database"}, "values": {"static_permittivity": 4.99, "electronic_permittivity": 3.17, "ionic_permittivity": 1.82, "refractive_index": 1.78, "principal_refractive_indices": [1.758, 1.758, 1.827], "birefringence": 0.069, "reflectance_below_the_gap": 0.079, "electronic_polarisability_Å3_per_formula_unit": 15.0, "static_permittivity_tensor": [[4.49, 0, 0], [0, 4.49, 0], [0, 0, 6.0]], "electronic_permittivity_tensor": [[3.09, 0, 0], [0, 3.09, 0], [0, 0, 3.34]], "born_charges_e": [{"site": "Cu", "mean": 0.9, "tensor": [[0.86, 0.01, 0], [-0.01, 0.86, 0], [0, 0, 1.0]]}, {"site": "Ga", "mean": 2.61, "tensor": [[2.93, 0, 0], [0, 2.0, 0], [0, 0, 2.9]]}, {"site": "Cl", "mean": -0.88, "tensor": [[-0.67, 0.15, 0.14], [0.29, -0.99, -0.47], [0.29, -0.49, -0.97]]}], "infrared_active_frequencies_cm-1": [51, 58, 62, 64, 74, 131, 139, 186, 189, 210, 351, 357, 360], "permittivity_that_each_adds": [0.03, 0.26, 0.48, 0.0, 0.0, 0.16, 0.13, 0.13, 0.08, 0.11, 0.19, 0.23, 0.02], "other_optical_frequencies_cm-1": [74, 76, 123, 126, 133, 199, 215, 217, 326, 332, 384], "highest_polar_longitudinal_frequency_cm-1": 382}, "ground_state": {"method": "r²SCAN", "program": "dft", "energy_above_hull_meV_per_atom": 0, "magnetic_order": "none"}, "notes_on_the_results": {"notes": ["Of the 1.82 that the ions add to the mean permittivity, 0.48 comes from the vibration at 62 cm⁻¹ (kinetic energy 52% Cu and 46% Cl), 0.26 from that at 58 cm⁻¹ (69% Cl and 23% Cu) and 0.23 from that at 357 cm⁻¹ (66% Cl and 34% Ga). The polar vibrations' mean frequency, weighted by what each adds and taken over inverse squares, is 88 cm⁻¹.", "The lowest optical vibration's kinetic energy is 52% Cu, 32% Cl and 15% Ga, and the highest one's 63% Cl and 37% Ga."]}, "run_times": {"this_property": ["r²SCAN DFPT Γ-point phonons, permittivity and Born charges with their ground state (12 atoms, 75 k-points, further k-points of its own for the field's response): 62 s on 16 vCPUs (Intel Xeon)."]}}